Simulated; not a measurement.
{"formula": "AlN", "space_group": "P6_3mc", "property": "point defect", "of": {"defect": "Gd on Al's site"}, "method": {"name": "HSE06 supercell at one k-point, with the atoms relaxed from where r²SCAN left them after a search in PBEsol, and corrected for its size, with r²SCAN's changes of energy in a larger supercell of 156 atoms, with the 4f electrons of Gd held in the core, as many as Gd³⁺ has", "program": "VASP 6.6.1, with our DFT code for the band gap and the permittivities, and pydefect 0.10.1 for the correction", "known_error": "This sort of defect wasn't checked systematically, but donors' levels deeper than 0.1 eV were 0.3 eV from measured ones on average, and anion vacancies' 0.5 eV; any level at which the 4f shell of Gd gains or loses an electron is missing, and so is any charge that needs one; it binds localised holes less deeply than our study in r²SCAN, by up to 2 eV in the widest gaps; those tests had no larger supercell and no relaxation in the hybrid."}, "notes": ["Charges from +2 to −4 were calculated, in a supercell of 64 atoms whose images lie 9.6 Å apart. There, at one mean-value k-point, away from Γ, VASP relaxed 28 defect structures with PBEsol, and then, with r²SCAN, the best at each charge that the defect held. A relaxation stops, often at its first step in the second functional, once it is predicted to gain under 4 meV more in the first or 8 meV in the second, and that gain is counted. One that runs out of steps may have up to 50 meV left. The size correction (after Kumagai and Oba) uses a static permittivity of 7.7 to 9.1 by axis.", "VASP then relaxed the perfect cell and eight of the defect's structures in HSE06, on the same lattice. The perfect cell's atoms hardly moved. The valence-band top is the perfect cell's highest level, moved by r²SCAN's step from its k-point to the true top, and the gap of 5.6 eV is HSE06's by our DFT code.", "An electron that might trap itself beside it wasn't sought.", "The remaining notes are on the crystal's structure and ground state.", "The gap in r²SCAN is typically 20 to 30% too narrow, by our tests."], "caution": "Some of these results are doubtful; see the notes after them.", "structure": {"cell": {"a": 3.107, "c": 4.979}, "sites": [["Al", "2b", "1/3", "2/3", 0], ["N", "2b", "1/3", "2/3", 0.3816]], "relaxed_in": "r²SCAN", "starting_structure": "a measured one from the Crystallography Open Database"}, "values": {"stable_charges": null, "transition_levels": null}, "ground_state": {"method": "r²SCAN", "program": "our DFT code", "energy_above_hull_meV_per_atom": 0, "magnetic_order": "none"}, "notes_on_the_results": {"notes": ["With r²SCAN, VASP also relaxed the states that are stable or nearly so in a larger supercell, of 156 atoms whose images lie 12.3 Å apart, and corrected them likewise. That changed their energies by −0.05 eV at +1 and −0.02 eV at 0. HSE06 wasn't run in that cell, and its energies at those charges are given the same changes.", "Its levels in HSE06 aren't settled, since the study in r²SCAN, with self-interaction taken out, traps a hole on it, and the hybrid binds it less than that study does, and by under 0.6 eV if at all, starting from a structure from that study.", "Counting from the valence-band top, the study from r²SCAN's energies, in the same gap, has (+1/0) at 0.56 eV. That study's energy at a charge of +1 isn't plain r²SCAN's, whose self-interaction tends to spread a carrier. The trapped hole's energy is taken from its orbital, as calculated in the same structure without that carrier.", "These further numbers aren't settled. By HSE06's own states, at +2, +1, 0, −1, −2, −3 and −4, (+1/0) lies 0.25 eV above the valence-band top.", "The remaining notes are on the crystal's structure and ground state.", "Only estimates put some other structures of this formula higher, so one may still be lower. They rest partly on a stored DFT result in our DFT code's r²SCAN, and partly on structures that a learned potential relaxed, and DFT didn't."]}, "run_times": {"this_property": ["Our DFT code, r²SCAN single point (4 atoms, 320 k-points): 4 s on 4 vCPUs (AMD EPYC).", "Our DFT code, HSE06 single point (4 atoms, 144 k-points): 3 s on 16 vCPUs (AMD EPYC).", "Our DFT code, r²SCAN single point with band energies (4 atoms, 600 k-points, bands at 4 k-points): 4 s on 4 vCPUs (AMD EPYC).", "Our DFT code, r²SCAN DFPT Γ-point phonons, permittivity and Born charges with their ground state (4 atoms, 320 k-points, 320-point k-mesh for the density and further k-points of its own for the field's response): 8 s on 4 vCPUs (Intel Xeon).", "pydefect, finite-size charge corrections, 45 runs: 2 to 3 s each on 4 vCPUs, summing to 94 s.", "Its runs, timed or not, include those on the perfect crystal, and the semilocal search for the defect's structures."]}}